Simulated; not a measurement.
{"series": "Responses to fields and strains: ZnO with n Mg on cation sites, in a cell of 48 formula units, as a film at -2% strain", "what_changes": "the number n", "about": "These values are gathered from the members' own records, and the series may have further members that aren't given here. A pair of members is compared in the methods that have both. The methods disagree on it if two put it in opposite orders, each by more than any stated margin, and it's otherwise too close to tell if one is within that margin. Signs are counted likewise. A percentage is null where the mean size is within the margin. Agreement between methods doesn't show that they're right.", "quantities": [{"quantity": "the wurtzite phase's static permittivity along c", "methods_and_checks": ["DFT, for one domain at 0 K, from structures that the learned potential PET-MAD proposed. Each functional has its own relaxations. Against measurements, the static permittivity of stress-free cells in r²SCAN+rVV10 had errors of +12 to +18% (2 values) in ZnO and its alloys."], "members": [{"member": "n = 0 (Zn48O48)", "r²SCAN+rVV10": 9.11, "r²SCAN": 9.23, "PBEsol": 10.45, "LDA": 9.73}, {"member": "n = 8 (Zn40Mg8O48)", "r²SCAN+rVV10": 8.35, "r²SCAN": 8.46, "PBEsol": 9.32, "LDA": 8.73}, {"member": "n = 16 (Zn32Mg16O48)", "r²SCAN+rVV10": 7.74, "r²SCAN": 7.84, "PBEsol": 8.51, "LDA": 8.01}, {"member": "n = 24 (Zn24Mg24O48)", "r²SCAN+rVV10": 7.25, "r²SCAN": 7.33, "PBEsol": 7.89, "LDA": 7.46}, {"member": "n = 32 (Mg32Zn16O48)", "r²SCAN+rVV10": 6.82, "r²SCAN": 6.88, "PBEsol": 7.37, "LDA": 7.01}], "agreement": {"margin": 0.05, "all methods": {"on_each_member's_sign": {"agree": 5, "disagree": 0}, "on_each_pair's_order": {"agree": 10, "disagree": 0}}, "r²SCAN against r²SCAN+rVV10": {"on_each_member's_sign": {"agree": 5, "disagree": 0}, "on_each_pair's_order": {"agree": 10, "disagree": 0}, "mean_difference": 0.094, "mean_absolute_difference_as_percent_of_the_mean_size": 1.2, "mean_absolute_difference_in_changes_between_members_as_percent_of_their_mean_size": 2.6}, "PBEsol against r²SCAN+rVV10": {"on_each_member's_sign": {"agree": 5, "disagree": 0}, "on_each_pair's_order": {"agree": 10, "disagree": 0}, "mean_difference": 0.854, "mean_absolute_difference_as_percent_of_the_mean_size": 10.9, "mean_absolute_difference_in_changes_between_members_as_percent_of_their_mean_size": 33.6}, "LDA against r²SCAN+rVV10": {"on_each_member's_sign": {"agree": 5, "disagree": 0}, "on_each_pair's_order": {"agree": 10, "disagree": 0}, "mean_difference": 0.334, "mean_absolute_difference_as_percent_of_the_mean_size": 4.3, "mean_absolute_difference_in_changes_between_members_as_percent_of_their_mean_size": 18.1}}}, {"quantity": "the wurtzite phase's e33, in C/m²", "methods_and_checks": ["DFT, for one domain at 0 K, from structures that the learned potential PET-MAD proposed. Each functional has its own relaxations. Against measurements, the constants e of stress-free cells in r²SCAN+rVV10 had errors of +9 to +43% (3 values) in ZnO and its alloys."], "members": [{"member": "n = 0 (Zn48O48)", "r²SCAN+rVV10": 1.1, "r²SCAN": 1.04, "PBEsol": 1.03, "LDA": 1.11}, {"member": "n = 8 (Zn40Mg8O48)", "r²SCAN+rVV10": 1.12, "r²SCAN": 1.06, "PBEsol": 1.05, "LDA": 1.12}, {"member": "n = 16 (Zn32Mg16O48)", "r²SCAN+rVV10": 1.15, "r²SCAN": 1.11, "PBEsol": 1.1, "LDA": 1.16}, {"member": "n = 24 (Zn24Mg24O48)", "r²SCAN+rVV10": 1.21, "r²SCAN": 1.16, "PBEsol": 1.16, "LDA": 1.23}, {"member": "n = 32 (Mg32Zn16O48)", "r²SCAN+rVV10": 1.29, "r²SCAN": 1.24, "PBEsol": 1.25, "LDA": 1.32}], "agreement": {"margin": 0.015, "all methods": {"on_each_member's_sign": {"agree": 5, "disagree": 0}, "on_each_pair's_order": {"agree": 9, "disagree": 0, "too_close_to_tell": 1}}, "r²SCAN against r²SCAN+rVV10": {"on_each_member's_sign": {"agree": 5, "disagree": 0}, "on_each_pair's_order": {"agree": 10, "disagree": 0}, "mean_difference": -0.052, "mean_absolute_difference_as_percent_of_the_mean_size": 4.4, "mean_absolute_difference_in_changes_between_members_as_percent_of_their_mean_size": 10.6}, "PBEsol against r²SCAN+rVV10": {"on_each_member's_sign": {"agree": 5, "disagree": 0}, "on_each_pair's_order": {"agree": 10, "disagree": 0}, "mean_difference": -0.056, "mean_absolute_difference_as_percent_of_the_mean_size": 4.8, "mean_absolute_difference_in_changes_between_members_as_percent_of_their_mean_size": 17.0}, "LDA against r²SCAN+rVV10": {"on_each_member's_sign": {"agree": 5, "disagree": 0}, "on_each_pair's_order": {"agree": 9, "disagree": 0, "too_close_to_tell": 1}, "mean_difference": 0.014, "mean_absolute_difference_as_percent_of_the_mean_size": 1.2, "mean_absolute_difference_in_changes_between_members_as_percent_of_their_mean_size": 14.9}}}, {"quantity": "the wurtzite phase's d33 with its plane clamped, in pm/V", "methods_and_checks": ["DFT, for one domain at 0 K, from structures that the learned potential PET-MAD proposed. Each functional has its own relaxations. Against measurements, the constants d of stress-free cells in r²SCAN+rVV10 had errors of +71 to +122% (2 values) in ZnO and its alloys."], "members": [{"member": "n = 0 (Zn48O48)", "r²SCAN+rVV10": 4.12, "r²SCAN": 3.96, "PBEsol": 4.02, "LDA": 3.91}, {"member": "n = 8 (Zn40Mg8O48)", "r²SCAN+rVV10": 4.37, "r²SCAN": 4.21, "PBEsol": 4.29, "LDA": 4.17}, {"member": "n = 16 (Zn32Mg16O48)", "r²SCAN+rVV10": 4.74, "r²SCAN": 4.58, "PBEsol": 4.71, "LDA": 4.59}, {"member": "n = 24 (Zn24Mg24O48)", "r²SCAN+rVV10": 5.25, "r²SCAN": 5.06, "PBEsol": 5.29, "LDA": 5.18}, {"member": "n = 32 (Mg32Zn16O48)", "r²SCAN+rVV10": 5.96, "r²SCAN": 5.74, "PBEsol": 6.11, "LDA": 6.02}], "agreement": {"margin": 0.05, "all methods": {"on_each_member's_sign": {"agree": 5, "disagree": 0}, "on_each_pair's_order": {"agree": 10, "disagree": 0}}, "r²SCAN against r²SCAN+rVV10": {"on_each_member's_sign": {"agree": 5, "disagree": 0}, "on_each_pair's_order": {"agree": 10, "disagree": 0}, "mean_difference": -0.178, "mean_absolute_difference_as_percent_of_the_mean_size": 3.6, "mean_absolute_difference_in_changes_between_members_as_percent_of_their_mean_size": 3.3}, "PBEsol against r²SCAN+rVV10": {"on_each_member's_sign": {"agree": 5, "disagree": 0}, "on_each_pair's_order": {"agree": 10, "disagree": 0}, "mean_difference": -0.004, "mean_absolute_difference_as_percent_of_the_mean_size": 1.6, "mean_absolute_difference_in_changes_between_members_as_percent_of_their_mean_size": 13.6}, "LDA against r²SCAN+rVV10": {"on_each_member's_sign": {"agree": 5, "disagree": 0}, "on_each_pair's_order": {"agree": 10, "disagree": 0}, "mean_difference": -0.114, "mean_absolute_difference_as_percent_of_the_mean_size": 2.8, "mean_absolute_difference_in_changes_between_members_as_percent_of_their_mean_size": 14.7}}}, {"quantity": "the wurtzite phase's thickness coupling kt², in %", "methods_and_checks": ["DFT, for one domain at 0 K, from structures that the learned potential PET-MAD proposed. Each functional has its own relaxations. This quantity wasn't checked against measurements in ZnO."], "members": [{"member": "n = 0 (Zn48O48)", "r²SCAN+rVV10": 5.3, "r²SCAN": 4.8, "PBEsol": 4.3, "LDA": 4.8}, {"member": "n = 8 (Zn40Mg8O48)", "r²SCAN+rVV10": 6.2, "r²SCAN": 5.6, "PBEsol": 5.2, "LDA": 5.7}, {"member": "n = 16 (Zn32Mg16O48)", "r²SCAN+rVV10": 7.4, "r²SCAN": 6.8, "PBEsol": 6.4, "LDA": 7.0}, {"member": "n = 24 (Zn24Mg24O48)", "r²SCAN+rVV10": 9.0, "r²SCAN": 8.3, "PBEsol": 8.1, "LDA": 8.8}, {"member": "n = 32 (Mg32Zn16O48)", "r²SCAN+rVV10": 11.3, "r²SCAN": 10.5, "PBEsol": 10.5, "LDA": 11.4}], "agreement": {"margin": 0.15, "all methods": {"on_each_member's_sign": {"agree": 5, "disagree": 0}, "on_each_pair's_order": {"agree": 10, "disagree": 0}}, "r²SCAN against r²SCAN+rVV10": {"on_each_member's_sign": {"agree": 5, "disagree": 0}, "on_each_pair's_order": {"agree": 10, "disagree": 0}, "mean_difference": -0.64, "mean_absolute_difference_as_percent_of_the_mean_size": 8.2, "mean_absolute_difference_in_changes_between_members_as_percent_of_their_mean_size": 4.7}, "PBEsol against r²SCAN+rVV10": {"on_each_member's_sign": {"agree": 5, "disagree": 0}, "on_each_pair's_order": {"agree": 10, "disagree": 0}, "mean_difference": -0.94, "mean_absolute_difference_as_percent_of_the_mean_size": 12.0, "mean_absolute_difference_in_changes_between_members_as_percent_of_their_mean_size": 3.4}, "LDA against r²SCAN+rVV10": {"on_each_member's_sign": {"agree": 5, "disagree": 0}, "on_each_pair's_order": {"agree": 10, "disagree": 0}, "mean_difference": -0.3, "mean_absolute_difference_as_percent_of_the_mean_size": 4.3, "mean_absolute_difference_in_changes_between_members_as_percent_of_their_mean_size": 10.1}}}, {"quantity": "the wurtzite phase's C33, in GPa", "methods_and_checks": ["DFT, for one domain at 0 K, from structures that the learned potential PET-MAD proposed. Each functional has its own relaxations. Against measurements, the stiffness of stress-free cells in r²SCAN+rVV10 had errors of −19 to +14% (5 values) in ZnO and its alloys."], "members": [{"member": "n = 0 (Zn48O48)", "r²SCAN+rVV10": 267.0, "r²SCAN": 263.0, "PBEsol": 257.0, "LDA": 283.0}, {"member": "n = 8 (Zn40Mg8O48)", "r²SCAN+rVV10": 255.0, "r²SCAN": 253.0, "PBEsol": 245.0, "LDA": 269.0}, {"member": "n = 16 (Zn32Mg16O48)", "r²SCAN+rVV10": 243.0, "r²SCAN": 242.0, "PBEsol": 233.0, "LDA": 254.0}, {"member": "n = 24 (Zn24Mg24O48)", "r²SCAN+rVV10": 230.0, "r²SCAN": 230.0, "PBEsol": 219.0, "LDA": 237.0}, {"member": "n = 32 (Mg32Zn16O48)", "r²SCAN+rVV10": 216.0, "r²SCAN": 216.0, "PBEsol": 204.0, "LDA": 219.0}], "agreement": {"margin": 1.5, "all methods": {"on_each_member's_sign": {"agree": 5, "disagree": 0}, "on_each_pair's_order": {"agree": 10, "disagree": 0}}, "r²SCAN against r²SCAN+rVV10": {"on_each_member's_sign": {"agree": 5, "disagree": 0}, "on_each_pair's_order": {"agree": 10, "disagree": 0}, "mean_difference": -1.4, "mean_absolute_difference_as_percent_of_the_mean_size": 0.6, "mean_absolute_difference_in_changes_between_members_as_percent_of_their_mean_size": 7.9}, "PBEsol against r²SCAN+rVV10": {"on_each_member's_sign": {"agree": 5, "disagree": 0}, "on_each_pair's_order": {"agree": 10, "disagree": 0}, "mean_difference": -10.6, "mean_absolute_difference_as_percent_of_the_mean_size": 4.4, "mean_absolute_difference_in_changes_between_members_as_percent_of_their_mean_size": 3.9}, "LDA against r²SCAN+rVV10": {"on_each_member's_sign": {"agree": 5, "disagree": 0}, "on_each_pair's_order": {"agree": 10, "disagree": 0}, "mean_difference": 10.2, "mean_absolute_difference_as_percent_of_the_mean_size": 4.2, "mean_absolute_difference_in_changes_between_members_as_percent_of_their_mean_size": 26.0}}}]}